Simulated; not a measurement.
{"formula": "CuIn", "space_group": "C2/m", "property": "Bader charges", "method": {"name": "r²SCAN, with Bader's analysis of the density", "program": "our DFT code", "known_error": "In our tests on over 100 crystals, our DFT code's and VASP's mean charges of an element differed by 0.01 e in the median, and by about 0.3 e at most, in perchlorates, where our DFT code's match a calculation with all the electrons."}, "notes": ["Sites are numbered by element in the order of the structure's list, and are given only where an element's atoms differ by 0.05 e or more.", "A Bader charge is not an oxidation state: in a salt it's usually smaller, and in an alloy it also counts how the atoms share the space.", "Our own script averages the atoms' charges, and gives any maximum of the density on a bond between two like atoms of a non-metal or metalloid to those atoms.", "Electrons between the atoms, as in an electride, count as an atom's unless the density has a maximum there."], "values": {"mean_charges_e": {"Cu": -0.23, "In": 0.23}, "charges_of_unlike_sites_e": {"In1": 0.13, "In2": 0.21, "In3": 0.3}, "mean_basin_volumes_Å3": {"Cu": 14.3, "In": 20.2}}, "structure": {"cell": {"a": 12.679, "b": 4.436, "c": 7.406, "beta": 124.04}, "sites": [["Cu", "2a", 0, 0, 0], ["Cu", "4i", 0.116, 0, 0.7887], ["Cu", "4i", 0.2537, 0, 0.2231], ["In", "2d", 0, 0.5, 0.5], ["In", "4i", 0.1527, 0, 0.4553], ["In", "4i", 0.3767, 0, 0.9932]], "relaxed_in": "r²SCAN", "starting_structure": "a calculated one from the Open Quantum Materials Database"}, "ground_state": {"method": "r²SCAN", "program": "our DFT code", "energy_above_hull_meV_per_atom": 27, "magnetic_order": "none"}, "notes_on_the_results": {"notes": ["The remaining notes are on the crystal's structure and ground state.", "The crystal lies 27 meV per atom above another structure of this formula, one from Alexandria in space group P6/mmm."]}, "run_times": {"this_property": ["Our DFT code, r²SCAN single point with Bader charges (10 atoms, 540 k-points): 31 s on 16 vCPUs (Intel Xeon)."]}}